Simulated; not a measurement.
{"formula": "Nb3In", "space_group": "P4/mmm", "property": "relaxed structure and formation energy", "method": {"name": "r²SCAN", "program": "dft", "known_error": "On alloys and other crystals with few anions or none in our tests, it missed measured formation enthalpies by 0.05 eV per atom and volumes by 1.5% on average. Its competing phases and elements may have used any of our builds. Put on one zero, their energies agreed within 0.13 meV per atom in nine of ten, but about one magnetic run in fifty ended in another state."}, "notes": ["The hull is built from a list of measured and predicted phases of these elements, in the same method. Most of those were relaxed by a learned potential and then loosely by DFT, which in a few left the potential's cell as it was.", "In our tests the cohesive energies of 22 transition metals missed by 0.4 eV per atom on average, and a compound carries its elements' errors in proportion.", "The states at the Fermi level are averaged over about 0.1 eV.", "A label such as Nb1 counts that element's sites, in the structure's order.", "The formation energy is relative to bcc Nb and tetragonal In."], "values": {"formation_energy_eV_per_atom": -0.06, "energy_above_hull_meV_per_atom": 25, "cohesive_energy_eV_per_atom": 5.48, "band_gap_eV": 0.0, "states_at_fermi_level_per_eV_per_atom": 0.58, "unenhanced_sommerfeld_coefficient_mJ_per_K2_per_mol_of_atoms": 1.36, "density_g_per_cm3": 8.76, "volume_Å3_per_atom": 18.65, "magnetic_order": "none", "dimensions_of_bonding": 3, "is_polar": false, "nearest_neighbours_Å": {"Nb–In": 2.9, "Nb–Nb": 2.9}, "neighbours": {"Nb1": "8 Nb at 2.90 Å and 4 In at 3.20 Å", "Nb2": "8 Nb (4 at 2.90 and 4 at 3.20 Å) and 4 In at 2.90 Å", "In": "12 Nb (8 at 2.90 and 4 at 3.20 Å)"}, "shortest_distances_of_other_pairs_Å": {"In–In": 3.65}, "lowest_mixture_of_other_formulas": [{"formula": "Nb5In", "space_group": "P4/mmm", "share_of_atoms": 0.848, "formation_energy_eV_per_atom": -0.042, "structure_is_from": "Alexandria"}, {"formula": "Nb2In5", "space_group": "P4/mbm", "share_of_atoms": 0.152, "formation_energy_eV_per_atom": -0.135, "structure_is_by_analogy": true}], "energy_above_that_mixture_meV_per_atom": -4}, "measured": ["Measured on Nb3In (Pm-3n): band gap 0 eV (a metal, no gap).", "Measured on Nb3In (Pm-3n): volume 18.64 Å³/atom (diffraction)."], "structure": {"cell": {"a": 4.524, "c": 3.645}, "sites": [["Nb", "1a", 0, 0, 0], ["Nb", "2e", 0, 0.5, 0.5], ["In", "1c", 0.5, 0.5, 0]], "relaxed_in": "r²SCAN", "before_relaxation": {"source": "a calculated one from the Alexandria database", "space_group": "P4/mmm", "cell": {"a": 4.54, "c": 3.66}, "sites": [["Nb", "1a", 0, 0, 0], ["Nb", "2e", 0, 0.5, 0.5], ["In", "1c", 0.5, 0.5, 0]]}}, "notes_on_the_results": {"notes": ["DFT reaches this structure both by itself and after a learned potential has taken the relaxation's first steps. No distortion of lower symmetry was looked for, except any that an order of spins or orbitals brings, so the crystal may be unstable against one.", "The crystal lies 25 meV per atom above another structure of this formula, one from Alexandria in space group P4/mmm too but with its atoms arranged differently. That structure has a formation energy of −0.085 eV per atom and 18.8 Å³ per atom, and is listed with 4 atoms in its primitive cell. On its own mesh of k-points, that structure's gap is zero in r²SCAN.", "Another structure of this formula, a measured one (COD 1538629) in space group Pm-3n, lies 8 meV per atom above the crystal.", "No lower state came from starting with parallel or opposed spins."]}, "run_times": {"relaxation_and_ground_state": ["The learned potential PET-MAD, first guess at the structure, which DFT may not use (4 atoms): 10 s on 4 vCPUs (AMD EPYC).", "r²SCAN single point, 11 runs: from 8 s (4 atoms, 432 k-points, light settings) to 27 s (8 atoms, 216 k-points, spin-polarised, light settings) on 4 vCPUs (Intel Xeon), summing to 3.0 min.", "r²SCAN relaxation, 3 runs (4 atoms): from 10 s (180 k-points, 4 steps) to 17 s (490 k-points, 8 steps) on 4 vCPUs (Intel Xeon), summing to 42 s.", "r²SCAN relaxation (4 atoms, 2,816 k-points, 5 steps): 8 s on 16 vCPUs (Intel Xeon).", "r²SCAN single point with band energies (4 atoms, 588 k-points, bands at 283 k-points): 15 s on 4 vCPUs (Intel Xeon).", "Together these used 18 vCPU-minutes."]}}